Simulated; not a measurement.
{"formula": "CaB6", "space_group": "Pm-3m", "property": "relaxed structure and ground state", "method": {"name": "optB88-vdW", "program": "VASP 6.6.1", "in_general": "The crystal is relaxed with density functional theory in VASP, a plane-wave PAW code, using optB88-vdW, a nonlocal van der Waals functional, with spin. DFT starts from a learned potential's guess (PET-MAD or PET-OMat) where that lies near the starting structure, and from the starting structure too where the guess goes far. A few collinear magnetic orders are tried wherever a moment survives, and the relaxation keeps the starting symmetry unless such an order lowers it. All this is at 0 K, for perfectly ordered crystals, without zero-point energy, spin–orbit coupling or a Hubbard U. VASP gives the energies, forces and stresses, and our own optimiser moves the atoms and the cell, with the stress corrected for the finite cutoff."}, "values": {"volume_Å3_per_atom": 10.1, "density_g_per_cm3": 2.46, "formation_energy_eV_per_atom": -0.452, "band_gap_eV": 0.0, "magnetic_order": "none"}, "structure": {"cell": {"a": 4.136}, "sites": [["Ca", "1a", 0, 0, 0], ["B", "6f", 0.2008, 0.5, 0.5]], "relaxed_in": "optB88-vdW", "starting_structure": "a measured one from the Crystallography Open Database", "before_relaxation": {"space_group": "Pm-3m", "cell": {"a": 4.15}, "sites": [["Ca", "1a", 0, 0, 0], ["B", "6f", 0.2, 0.5, 0.5]]}}, "measured": ["Measured at an unlisted temperature: a = 4.150 Å (Zeitschrift für Physikalische Chemie, Abteilung B: Chemie der Elementarprozesse, Aufbau der Materie 19, 314, 1932; COD 1010302). Cells that old were often given in kX units, and so may be 0.2% too short. The relaxed volume is 1.0% smaller. In the measured cell, the relaxed fractional coordinates put every atom within 0.01 Å of its measured place."], "notes_on_the_results": {"notes": ["Relaxed CaB₆: space group Pm-3m, 7 atoms in the primitive cell, 10.10 Å³ per atom, 2.46 g/cm³", "Neighbours: Ca has 24 B at 3.04 Å. B has 5 B (1 at 1.66 and 4 at 1.75 Å) and 4 Ca at 3.04 Å.", "Formation energy: −0.452 eV per atom, from fcc Ca (space group Fm-3m) and α-rhombohedral B (space group R-3m).", "Magnetism: no moments survive from a start with parallel spins.", "Band gap (optB88-vdW): none, as the valence and conduction bands overlap, by at least 0.06 eV. The density of states at the Fermi level, averaged over about 0.1 eV, is 0.03 per eV per atom."]}, "run_times": {"this_calculation": ["VASP, optB88-vdW single point, 2 runs (7 atoms): 17 s (54 k-points, spin-polarised, light settings) and 19 s (7×7×7 k-mesh) on 16 vCPUs (AMD EPYC).", "The learned potential PET-OMat, finite-difference Hessian to precondition DFT's relaxation (7 atoms): 10 s on 4 vCPUs (Intel Xeon).", "VASP, optB88-vdW relaxation (7 atoms, 128 k-points, 4 steps): 45 s on 16 vCPUs (AMD EPYC).", "VASP, optB88-vdW single point with band energies (7 atoms, 7×7×7 k-mesh, bands at 320 k-points): 53 s on 16 vCPUs (AMD EPYC).", "Together these used 36 vCPU-minutes."]}}